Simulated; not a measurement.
{"formula": "CsNa2BSe3", "space_group": "Pmmn", "property": "orbital make-up of the electronic states", "method": {"name": "r²SCAN+rVV10, with Löwdin's projections of the states", "program": "our DFT code", "known_error": "In our tests on 61 crystals, our DFT code and VASP agreed within 0.05 eV on a centre and 1 point on a share nine times in ten, but another choice of orbitals often changes a share by 10 to 60% of itself, and typically moves a centre by 0.1 eV, or by 0.3 for an early metal's d and 0.7 for a metal's p."}, "notes": ["Our DFT code projects the states on free atoms' orbitals, made orthogonal by Löwdin's method, and our own script averages over energy, so counts and shares are approximate.", "A shell's centre is the mean energy of the middle 80% of its filled states, over all its element's atoms, and its marks are the means around their 10% and 90% points. Its count includes its share of the bonds, so a formally empty shell has one too.", "Energies are from the valence-band top, and states are counted down to −17 eV. A shell may have gaps between its marks, so its centre is a mean and needn't be a level. Weight in a distant band can pull a mark far out, and the centre too.", "The shares of the highest filled and the lowest empty state are means over any states that are degenerate with them. Those within 0.3 eV can differ, since a flatter band nearby can outweigh that state.", "The rest of the states lies in shells that aren't named, such as most elements' outer s, or in no orbital, as between the atoms. Most metals' empty p shells aren't projected on, so their neighbours' counts and shares take in part of that weight.", "The empty d shell of Cs isn't projected on, so the other atoms' shares take in part of that weight.", "These states are calculated without spin–orbit coupling, which would split Cs 5p and Se 4p.", "The remaining notes are on the crystal's structure and ground state.", "The gap in r²SCAN+rVV10 is typically 20 to 30% too narrow, by our tests."], "values": {"filled_shells": {"Cs 5p": {"electrons_per_atom": 6.0, "centre_eV": -8.45, "lower_mark_eV": -8.5, "upper_mark_eV": -8.3}, "B 2p": {"electrons_per_atom": 2.3, "centre_eV": null, "lower_mark_eV": null, "upper_mark_eV": -2.8}, "Se 4p": {"electrons_per_atom": 4.8, "centre_eV": -2.01, "lower_mark_eV": -4.8, "upper_mark_eV": -0.6}}, "shares_within_0.3_eV_of_the_valence_band_top_percent": {"Se 4p": 98, "the rest": 2}, "shares_within_0.3_eV_of_the_conduction_band_bottom_percent": {"B 2p": 54, "Se 4p": 19, "the rest": 27}, "shares_of_the_highest_filled_state_percent": {"Se 4p": 99, "the rest": 1}, "shares_of_the_lowest_empty_state_percent": {"B 2p": 64, "Se 4p": 12, "the rest": 24}}, "structure": {"origin_choice": 2, "cell": {"a": 7.325, "b": 7.61, "c": 7.05}, "sites": [["Cs", "2a", 0.25, 0.25, 0.1046], ["Na", "4e", 0.25, 0.5295, 0.6257], ["B", "2b", 0.25, 0.75, 0.2283], ["Se", "2b", 0.25, 0.75, 0.9529], ["Se", "4f", 0.52, 0.25, 0.6274]], "relaxed_in": "r²SCAN+rVV10", "starting_structure": "a calculated one, made by putting other elements into a structure from the Materials Project or the Crystallography Open Database and relaxing it with the learned potential PET-OMat"}, "ground_state": {"method": "r²SCAN+rVV10", "program": "our DFT code", "energy_above_hull_meV_per_atom": 6, "magnetic_order": "none"}, "notes_on_the_results": {"notes": ["Part of B 2p lies far down, among the s bands, which pull its lower mark down to −12.4 eV, and can pull its centre too, which comes out at −5.67 eV, so neither is given as a value.", "The highest energy at which Cs 5p holds most of the states is −8.28 eV, and the next band begins 1.85 eV above that."]}, "run_times": {"this_property": ["Our DFT code, r²SCAN+rVV10 single point with density of states (14 atoms, 4×4×4 k-mesh, 8×8×8 k-mesh for the density of states): 50 s on 16 vCPUs (Intel Xeon)."]}}